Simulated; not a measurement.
{"formula": "BaSn5", "space_group": "P6/mmm", "property": "electron–phonon coupling and superconductivity", "method": {"name": "An attempt at harmonic phonons and their coupling to the electrons by linear response in r²SCAN, without spin–orbit coupling, and then at the isotropic Eliashberg equations, with an assumed μ* of 0.13, the conventional value (arXiv:cond-mat/9604124), which we take at the phonons' root mean square energy", "program": "dft", "known_error": "In our tests, several metals that have been made had an imaginary phonon in PBEsol, and of the 48 that didn't, three had one in r²SCAN."}, "notes": ["The DFT code relaxed the crystal again in r²SCAN, where its volume is the same. Linear response gave its harmonic phonons and their coupling to the electrons, on a mesh that stands for a supercell 16 Å wide. The electrons' smearing of 0.4 eV, with which the phonons were calculated, can hide a weak charge-density wave. For the sums over the Fermi surface, the phonons and their coupling were interpolated onto a much denser mesh.", "The remaining notes are on the crystal's structure and ground state.", "A real form can lie above another if it is made at high pressure or temperature. DFT can also misrank two forms, as r²SCAN puts rutile above anatase, and hcp Co above bcc.", "r²SCAN puts grey tin, the reference for Sn, about 0.1 eV per atom too far below white tin, the metal (against the real difference in Mehl et al., arXiv:2010.07168). So a metal's formation energy can be about 0.1 eV too high for each Sn atom, as our fit to measured intermetallics also finds, with a wide scatter. That changes its energy above the hull only where elemental Sn is a competing phase."], "caution": "Some of these results are doubtful; see the notes after them.", "structure": {"cell": {"a": 5.395, "c": 7.233}, "sites": [["Ba", "1a", 0, 0, 0], ["Sn", "1b", 0, 0, 0.5], ["Sn", "4h", "1/3", "2/3", 0.2966]], "relaxed_in": "r²SCAN", "starting_structure": "a calculated one from the Materials Project"}, "values": {"electron_phonon_coupling_lambda": null, "superconducting_temperature_K": null}, "measured": ["The measured electron–phonon coupling is about 0.65, by McMillan's formula with μ* = 0.10, from the critical and Debye temperatures, on a single crystal (assessed by Billington et al., Philosophical Magazine, 2015).", "The measured superconducting critical temperature is about 4.4 K, by magnetisation and heat capacity, on a single crystal (Han et al., arXiv:2202.12091, 2022).", "The measured Sommerfeld coefficient is about 10.8 mJ/K² per mole of formula units, down to 0.4 K, by relaxation calorimetry, on a single crystal (Lin et al., arXiv:1201.5861, 2012).", "The coupling isn't measured directly. It is fitted to a tunnelling spectrum, or worked out from the critical temperature with an assumed Coulomb repulsion.", "A measured coefficient includes the enhancement of the electrons' mass by phonons and by spin fluctuations."], "ground_state": {"method": "r²SCAN", "program": "dft", "energy_above_hull_meV_per_atom": 69, "magnetic_order": "none"}, "notes_on_the_results": {"notes": ["No value is given. Its phonons are real at the calculated wavevectors but come out imaginary between them, as they do in a crystal that is nearly unstable, or on a mesh that is too coarse. There were 2 runs, in which the phonons' mesh, the k-points and the Fermi surface's mesh stood for supercells of the following widths. At 14, 29 and 87 Å, some phonons came out imaginary between the calculated wavevectors, and λ was 1.17. At 16, 32 and 97 Å, some phonons came out imaginary between the calculated wavevectors, and λ was 1.21. No larger mesh was tried, by our limits on a calculation's memory and time.", "The run's numbers follow all the same. They may be far off.", "Coupling: λ = 1.21, with 0.43 states per eV per atom at r²SCAN's Fermi level. The phonons that couple have a logarithmic mean of 5.7 meV and a root mean square of 7.4 meV, so λ⟨ω²⟩ = 66 meV². That product goes inversely as the mass of the atoms that move, so it weighs light atoms most, and compares the strength of scattering only between crystals of like masses. The highest phonon is 17.5 meV.", "Phonons under 5.3 meV give half of λ. By wavevector, the 42% of the zone that couples most strongly gives half. The three lowest of the 18 branches give 44%. By the atoms that move, Ba gives 0.16 and Sn gives 1.05.", "Transition: the isotropic Eliashberg equations give 5.3 K with an assumed repulsion of μ* = 0.13 at the phonons' root mean square energy, 6.1 K with 0.10 and 4.5 K with 0.16. McMillan's formula gives 5.3 K, and Allen and Dynes's 5.7 K.", "The anisotropic equations, which let the gap vary over the Fermi surface as it can in a clean crystal, and follow the density of states away from the Fermi level, give 5.5 K. At a quarter of that temperature, the middle 90% of the states at the Fermi level have gaps of 0.73 to 1.17 meV, a spread of 46% of their mean.", "The coupling makes the electrons 1 + λ = 2.21 times as heavy, and with that their heat capacity over the temperature is γ = 13.36 mJ/(mol K²) per formula unit. The bands alone give a plasma energy of E = 6.6 eV and a Fermi speed of v = 1.08 × 10⁶ m/s, in the mean over directions. Without defects, the London penetration depth is then ħc√(1 + λ)/E = 45 nm. Mitrović's fit gives a superconducting gap of Δ = 0.923 meV for the isotropic transition, and so a coherence length of ħv/(πΔ(1 + λ)) = 111 nm.", "With an eighth of the points on the mesh for the Fermi surface, λ comes out within 1%, and the transition within 0.1 K. The full mesh's density of states is within 3% of the converged one. These numbers are from the run at 16, 32 and 97 Å. At q = (0.5, 0, 0) and q = (0.5, 0, 0.5) in the reciprocal axes of the cell that is given, where a distortion would double the primitive cell, the phonons are merely interpolated, so an instability there could be missed. The usual correction of the interpolated phonons, from a finer mesh of k-points, couldn't be had, so they are interpolated plainly, which can put λ a fifth or more off.", "The remaining notes are on the crystal's structure and ground state.", "Another structure of this formula, one built by analogy with a form of BaGe₅, in space group Imma, lies 20 meV per atom below the crystal."]}, "run_times": {"this_property": ["r²SCAN single point, 2 runs (6 atoms): 5 s (100 k-points) and 8 s (567 k-points) on 4 vCPUs (AMD EPYC).", "r²SCAN relaxation (6 atoms, 245 k-points, 4 steps): 8 s on 4 vCPUs (AMD EPYC).", "r²SCAN relaxation (6 atoms, 567 k-points, 5 steps): 7 s on 16 vCPUs (Intel Xeon).", "r²SCAN DFPT electron–phonon coupling with its ground state, Boltzmann resistivity and Eliashberg equations (6 atoms, 144 k-points, 18-point q-mesh, 3,888-point fine k- and q-mesh): 7.8 min on 16 vCPUs (Intel Xeon).", "r²SCAN DFPT electron–phonon coupling with its ground state, Boltzmann resistivity and Eliashberg equations (6 atoms, 6×6×6 k-mesh, 3×3×3 q-mesh, 18×18×18 fine k- and q-mesh): 9.5 min on 60 vCPUs (Intel Xeon).", "Together these used 12 vCPU-hours."]}}